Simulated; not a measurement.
{"material": "amorphous Hf₅₂Si₄₈ oxynitride with 47% N", "family": "amorphous high-κ oxides", "design": {"base": "Hf", "second": "Si", "second_percent": 48, "third": null, "third_percent": 0, "fourth": null, "fourth_percent": 0, "nitrogen": 47}, "nominal_atomic_percent": {"Hf": 19.85, "N": 29.06, "O": 32.77, "Si": 18.32}, "method": "One cell of this glass, which learned potentials quenched from the melt and DFT then relaxed. One cell's values scatter about the glass's. Springs kept the hot anions from pairing. So fast a quench leaves more disorder than a real glass has, and the composition may really crystallise or unmix. VASP then calculated the cells in r²SCAN+rVV10 at one k-point, without spin. A cell counts as relaxed if no force is over 0.15 eV/Å. A learned potential proposes how the ions follow a strain or a field, and directions in which it slides are pinned. That can leave one cell's modulus a fifth too high. The moduli are Voigt's averages, an upper bound. Neighbours are counted within 1.32 times the cation's usual distance to its three nearest anions, and their means are over the cations. The mean bond length averages each kind of bond's median. The formation energy is from the elements' crystals and molecules, whose runs had their own cutoff and k-meshes, with no correction. The electrons' responses are plain r²SCAN's. The spectrum is of independent electrons on a finer mesh, with the empty bands raised by HSE06's shift. Tauc's line is fitted where α is 30,000 to 200,000 per cm, and no gap is given where it ends well below the cells' lowest transitions. The index is at 633 nm, from ε∞ in a finite field, with that spectrum's dispersion.", "check_against_measurements": {"summary": "Against measurements on dense films and bulk glasses of oxides and oxynitrides, this method's mean error, and its root-mean-square error in a change, were: density 1% low and 5% (45 cases); Young's modulus 18% low and 21% (29 cases); index 1% high and 3% (34 cases); dielectric constant κ 3% low and 37% (76 cases); Tauc gap 13% low and 23% (31 cases, and 1 with no value). Over amorphous materials of all sorts, they were 1% high and 2% for 50 bond lengths, and 1% high and 13% for 53 coordination numbers. No formation energy or thermal conductivity was compared.", "properties": {"density": {"bar": "met", "least_change_taken_as_resolved": "12%"}, "Young's modulus": {"bar": "missed, with an error in a change of 21% (23% among films), against a bar of 11% and 64% for predicting no change", "least_change_taken_as_resolved": "26%"}, "refractive index": {"bar": "missed, with an error in a change of 4.1% among films, against a bar of 3.5% and 19% for predicting no change", "least_change_taken_as_resolved": "7%"}, "dielectric constant κ": {"bar": "missed, with an error in a change of 37% (45% among films), against a bar of 15% and 90% for predicting no change", "least_change_taken_as_resolved": "57%"}, "Tauc gap": {"bar": "missed, with an error in a change of 23%, against a bar of 9% and 39% for predicting no change", "least_change_taken_as_resolved": "26%"}, "mean bond length": {"bar": "missed, with an error in a change of 2.7% among films, against a bar of 2% and 22% for predicting no change", "least_change_taken_as_resolved": "4%"}, "mean coordination number": {"bar": "missed, with an error in a change of 13% (15% among films), against a bar of 10% and 69% for predicting no change", "least_change_taken_as_resolved": "17%"}}}, "atoms_in_the_cell": {"Hf": 19, "N": 28, "O": 32, "Si": 18}, "density_g_per_cm3": 6.62, "youngs_modulus_gpa": 155.245, "mean_coordination": 4.973, "mean_bond_length_angstrom": 1.966, "formation_energy_ev_per_atom": -2.38, "static_dielectric_constant": 13.784, "refractive_index": 2.104, "tauc_gap_ev": 3.85, "bulk_modulus_gpa": 126.732, "shear_modulus_gpa": 59.902, "electronic_dielectric_constant": 4.252, "hse06_gap_between_levels_at_gamma_ev": 3.674, "failures": [], "structure_from_the_learned_potential": {"cubic_cell_side_angstrom": 10.655, "positions_angstrom": {"Hf": [[6.608, 10.549, 1.974], [7.708, 4.354, 5.585], [10.123, 6.238, 3.966], [1.707, 5.209, 8.875], [4.833, 7.563, 2.798], [7.182, 1.99, 7.438], [9.561, 6.392, 0.223], [10.062, 3.109, 8.842], [2.148, 6.729, 1.203], [0.912, 8.609, 8.711], [5.17, 2.24, 5.005], [5.208, 9.727, 5.692], [4.547, 5.03, 6.318], [2.263, 4.823, 3.806], [2.3, 1.657, 8.878], [8.005, 0.361, 4.817], [8.37, 9.226, 9.443], [9.326, 6.436, 7.441], [9.582, 9.253, 1.694]], "N": [[0.505, 1.968, 10.341], [9.728, 3.039, 1.702], [2.684, 8.41, 7.467], [7.17, 3.95, 1.575], [0.776, 6.494, 7.429], [7.086, 9.102, 5.194], [8.044, 10.646, 0.437], [2.208, 7.395, 9.748], [6.0, 3.525, 6.696], [4.503, 3.118, 2.022], [6.243, 0.811, 6.062], [5.294, 8.992, 7.577], [4.277, 9.422, 9.866], [7.754, 2.644, 9.621], [3.307, 2.354, 10.582], [4.143, 8.908, 4.117], [0.239, 4.71, 10.269], [1.798, 3.84, 1.875], [8.636, 6.604, 5.515], [10.09, 10.576, 5.417], [3.263, 5.18, 10.636], [3.191, 8.324, 1.544], [6.386, 1.603, 3.331], [4.918, 6.842, 8.926], [6.743, 0.238, 8.822], [1.296, 3.272, 8.122], [6.051, 6.562, 6.293], [3.829, 0.211, 1.891]], "O": [[5.701, 4.315, 9.916], [3.703, 4.728, 8.134], [10.321, 9.85, 10.13], [6.537, 6.848, 3.69], [0.552, 4.85, 4.805], [3.677, 5.869, 2.66], [6.112, 4.012, 4.129], [8.749, 4.365, 3.918], [9.579, 9.418, 7.725], [9.87, 7.466, 9.171], [7.571, 7.608, 8.277], [10.133, 8.504, 3.531], [4.082, 0.855, 8.147], [0.954, 8.134, 5.421], [1.696, 10.125, 3.832], [2.937, 6.232, 5.626], [1.26, 6.453, 3.059], [8.296, 10.233, 3.009], [0.2, 0.11, 1.781], [2.034, 10.43, 10.476], [8.364, 8.072, 0.47], [5.947, 8.784, 1.706], [5.814, 1.279, 0.499], [1.055, 0.139, 7.876], [8.108, 5.278, 10.058], [8.241, 2.385, 5.699], [3.854, 0.725, 4.667], [8.941, 4.472, 7.438], [9.232, 5.779, 2.129], [3.623, 3.742, 5.065], [9.389, 1.405, 7.767], [0.247, 7.683, 1.053]], "Si": [[0.441, 3.373, 0.892], [8.741, 4.153, 2.3], [7.213, 1.142, 10.201], [4.517, 5.297, 9.499], [3.238, 3.774, 0.964], [6.024, 7.469, 7.767], [3.627, 8.05, 8.909], [7.12, 7.392, 5.091], [0.411, 9.427, 4.554], [7.193, 4.035, 10.486], [10.242, 0.14, 7.101], [4.297, 1.67, 1.106], [3.295, 10.271, 3.556], [6.099, 3.22, 2.661], [0.537, 0.383, 0.258], [1.959, 7.296, 6.41], [3.365, 9.69, 0.639], [5.097, 10.321, 8.647]]}}, "structure_relaxed_by_dft": {"cubic_cell_side_angstrom": 10.639, "positions_angstrom": {"Hf": [[6.548, 10.484, 1.971], [7.699, 4.355, 5.58], [10.113, 6.258, 3.973], [1.726, 5.207, 8.837], [4.825, 7.531, 2.777], [7.149, 1.996, 7.425], [9.554, 6.397, 0.229], [10.025, 3.128, 8.809], [2.133, 6.709, 1.196], [0.909, 8.601, 8.719], [5.142, 2.237, 4.986], [5.173, 9.723, 5.713], [4.541, 5.031, 6.315], [2.246, 4.808, 3.815], [2.292, 1.661, 8.854], [7.973, 0.378, 4.793], [8.365, 9.206, 9.422], [9.294, 6.436, 7.457], [9.542, 9.259, 1.687]], "N": [[0.527, 1.978, 10.312], [9.69, 3.073, 1.636], [2.691, 8.411, 7.436], [7.151, 3.978, 1.569], [0.758, 6.521, 7.438], [7.06, 9.102, 5.223], [8.029, 10.611, 0.466], [2.231, 7.378, 9.72], [5.979, 3.531, 6.684], [4.503, 3.097, 2.027], [6.221, 0.816, 6.05], [5.272, 8.953, 7.601], [4.268, 9.411, 9.861], [7.755, 2.618, 9.618], [3.306, 2.355, 10.566], [4.187, 8.907, 4.095], [0.295, 4.735, 10.26], [1.793, 3.834, 1.88], [8.617, 6.595, 5.535], [10.073, 10.58, 5.395], [3.275, 5.17, 10.634], [3.184, 8.303, 1.569], [6.391, 1.591, 3.322], [4.93, 6.812, 8.931], [6.749, 0.215, 8.818], [1.288, 3.272, 8.085], [6.036, 6.556, 6.277], [3.838, 0.193, 1.886]], "O": [[5.714, 4.296, 9.896], [3.707, 4.704, 8.129], [10.286, 9.859, 10.113], [6.537, 6.847, 3.687], [0.542, 4.853, 4.82], [3.661, 5.849, 2.667], [6.122, 3.998, 4.124], [8.745, 4.366, 3.914], [9.574, 9.407, 7.703], [9.848, 7.486, 9.17], [7.571, 7.588, 8.261], [10.102, 8.496, 3.522], [4.092, 0.853, 8.13], [0.928, 8.108, 5.398], [1.699, 10.087, 3.816], [2.913, 6.222, 5.624], [1.251, 6.443, 3.055], [8.229, 10.163, 3.014], [0.183, 0.129, 1.787], [2.017, 10.398, 10.474], [8.352, 8.052, 0.471], [5.935, 8.708, 1.64], [5.8, 1.252, 0.49], [1.063, 0.137, 7.865], [8.144, 5.246, 10.006], [8.22, 2.385, 5.694], [3.84, 0.718, 4.651], [8.927, 4.455, 7.428], [9.223, 5.798, 2.133], [3.628, 3.747, 5.055], [9.386, 1.418, 7.758], [0.256, 7.692, 1.034]], "Si": [[0.451, 3.384, 0.873], [8.722, 4.176, 2.297], [7.212, 1.117, 10.198], [4.522, 5.272, 9.498], [3.24, 3.767, 0.977], [6.019, 7.441, 7.764], [3.649, 8.044, 8.87], [7.114, 7.397, 5.094], [0.397, 9.418, 4.542], [7.208, 4.017, 10.466], [10.236, 0.151, 7.083], [4.292, 1.66, 1.1], [3.296, 10.239, 3.537], [6.1, 3.207, 2.655], [0.524, 0.403, 0.261], [1.942, 7.297, 6.405], [3.35, 9.655, 0.639], [5.104, 10.3, 8.655]]}}, "run_times": ["melt and quench on the learned potential PET-MAD-S 1.6 (with VASP's single points, to correct its pressure), 6 runs (97 to 102 atoms): 5,760 to 6,127 s each on 4 vCPUs (AMD EPYC).", "r²SCAN+rVV10 relaxation in VASP, 6 runs (97 to 102 atoms): 303 to 1,045 s each on 16 vCPUs (AMD EPYC, Intel Xeon).", "r²SCAN response to a field in VASP, 4 runs (97 to 102 atoms): 1,147 to 2,060 s each on 16 vCPUs (AMD EPYC, Intel Xeon).", "r²SCAN+rVV10 force constants in VASP, 4 runs (97 to 102 atoms): 508 to 687 s each on 16 vCPUs (AMD EPYC, Intel Xeon).", "r²SCAN+rVV10 elastic constants in VASP, 6 runs (97 to 102 atoms): 770 to 1,124 s each on 16 vCPUs (AMD EPYC, Intel Xeon).", "HSE06 levels in VASP, 4 runs (97 to 102 atoms): 144 to 186 s each on 16 vCPUs (AMD EPYC, Intel Xeon).", "r²SCAN optical spectrum in VASP, 4 runs (97 to 102 atoms): 379 to 738 s each on 16 vCPUs (AMD EPYC, Intel Xeon)."]}